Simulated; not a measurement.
{"formula": "CaPd2As2", "space_group": "P4/mmm", "property": "orbital make-up of the electronic states", "method": {"name": "r²SCAN, with Löwdin's projections of the states", "program": "our DFT code", "known_error": "In our tests on 61 crystals, our DFT code and VASP agreed within 0.05 eV on a centre and 1 point on a share nine times in ten, but another choice of orbitals often changes a share by 10 to 60% of itself, and typically moves a centre by 0.1 eV, or by 0.3 for an early metal's d and 0.7 for a metal's p."}, "notes": ["Our DFT code projects the states on free atoms' orbitals, made orthogonal by Löwdin's method, and our own script averages over energy, so counts and shares are approximate.", "A shell's centre is the mean energy of the middle 80% of its filled states, over all its element's atoms, and its marks are the means around their 10% and 90% points. Its count includes its share of the bonds, so a formally empty shell has one too.", "Energies are from the Fermi level, and states are counted down to −12 eV, or −17 for As 4s and As 4p. A shell may have gaps between its marks, so its centre is a mean and needn't be a level. Weight in a distant band can pull a mark far out, and the centre too.", "Densities of states are of both spins, and are converged to about 5%, except beside narrow peaks and in dips. Those at the Fermi level are averaged over about 0.1 eV, so beside a steep edge they take in its tail.", "The rest of the states lies in shells that aren't named, such as most elements' outer s, or in no orbital, as between the atoms. Most metals' empty p shells aren't projected on, so their neighbours' counts and shares take in part of that weight.", "The empty d shell of Ca is projected on for the shares, and not for the counts.", "The d shell of Ca is wide enough to take in part of the neighbours' states, so its weight at the Fermi level can be too high."], "values": {"filled_shells": {"Pd 4d": {"electrons_per_atom": 9.3, "centre_eV": -3.11, "lower_mark_eV": -5.1, "upper_mark_eV": -1.4}, "As 4s": {"electrons_per_atom": 1.7, "centre_eV": -11.67, "lower_mark_eV": -13.5, "upper_mark_eV": -5.0}, "As 4p": {"electrons_per_atom": 3.8, "centre_eV": -4.06, "lower_mark_eV": -7.1, "upper_mark_eV": -0.9}}, "states_at_the_fermi_level_per_eV_per_atom": 0.3, "mean_states_per_eV_per_atom_in_ranges_from_the_fermi_level": {"−1.5 to 0 eV": 0.5, "−0.3 to 0 eV": 0.42, "0 to 0.3 eV": 0.3, "0 to 1.5 eV": 0.3}, "shares_at_the_fermi_level_percent": {"As 4p": 40, "Pd 4d": 32, "Ca 3d": 11, "As 4s": 9, "the rest": 9}, "states_at_the_fermi_level_per_eV_per_atom_of_its_element": {"Ca 3d": 0.16, "Pd 4d": 0.23, "As 4s": 0.067, "As 4p": 0.29}}, "structure": {"cell": {"a": 4.206, "c": 5.424}, "sites": [["Ca", "1a", 0, 0, 0], ["Pd", "2e", 0, 0.5, 0.5], ["As", "2h", 0.5, 0.5, 0.2332]], "relaxed_in": "r²SCAN", "starting_structure": "a calculated one from the Alexandria database"}, "ground_state": {"method": "r²SCAN", "program": "our DFT code", "energy_above_hull_meV_per_atom": 47, "magnetic_order": "none"}, "notes_on_the_results": {"notes": ["Within 1.5 eV of the Fermi level the density of states, per eV and atom and averaged over about 0.1 eV, is highest (0.78) at −0.95 eV. It stays above half of that from −1.33 to −0.18 eV. Within 1.5 eV of the Fermi level it is lowest (0.23) at +0.90 eV.", "The remaining notes are on the crystal's structure and ground state.", "Another structure of this formula, one from the Materials Project in space group I4/mmm, lies 31 meV per atom below the crystal."]}, "run_times": {"this_property": ["Our DFT code, r²SCAN single point with density of states, 2 runs (5 atoms, 567 k-points, 3,072-point k-mesh for the density of states): 41 to 51 s each on 4 vCPUs (Intel Xeon).", "Of these, the runs added for the analysis of the shells (methods run: r²SCAN) used 2.7 vCPU-minutes.", "Of these, the runs added for the analysis of the Fermi level (methods run: r²SCAN) used 3.4 vCPU-minutes.", "A calculation may also rest on runs that weren't added for it."]}}